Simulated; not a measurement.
{"formula": "LiGa4VO8", "space_group": "C2/m", "property": "magnetic ordering temperature, exchange couplings and magnons", "method": {"name": "r²SCAN+U (U = 1 eV on V) fit to collinear orders' energies, with a classical Monte Carlo", "program": "The DFT code and UppASD 6.0.2", "known_error": "On oxides and fluorides with a U it was mostly too low, and came within a quarter of the measured ordering temperature for 7 of 9 in our first test but only 1 of 11 in a second, where it gave 0.1 to 2 times the measured one, and it was far too high for a ferromagnetic iodide."}, "notes": ["The couplings are from the energies of collinear orders, with the relaxed crystal held. 10 runs were made, in cells of up to 28 atoms. The k-meshes have 32 to 36 points.", "They are fitted to E = −Σ J e·e over pairs of unit vectors, so a positive J favours parallel spins. There are 5 couplings, out to 8.2 Å, which take in those of longer bonds. They have as many terms as there are energies, so nothing tests the fit.", "The magnons are from linear spin-wave theory without anisotropy.", "The Curie–Weiss temperature is much rougher than an ordering temperature, and can have the wrong sign where couplings compete.", "A coupling's neighbours are the number of such pairs that an atom of its first site has, on average.", "With the same couplings, quantum spins S would have mean-field and Curie–Weiss temperatures (S + 1)/S times as large as these classical ones.", "With a U the couplings and magnons may still be too strong. Classical spins order too low, which can hide that in the temperature.", "The remaining notes are on the crystal's structure and ground state.", "In our tests on oxides, the gap in r²SCAN with a U missed measured ones by 0.5 eV on average, and was about as often too wide as too narrow.", "r²SCAN+U can choose the wrong magnetic order, or give one to a crystal that really has none."], "structure": {"cell": {"a": 9.982, "b": 5.86, "c": 5.745, "beta": 123.98}, "sites": [["Li", "2a", 0, 0, 0], ["Ga", "4e", 0.25, 0.25, 0], ["Ga", "4i", 0.3824, 0, 0.6212], ["V", "2c", 0, 0, 0.5], ["O", "4i", 0.2489, 0, 0.2297], ["O", "4i", 0.2496, 0, 0.7599], ["O", "8j", 0.0118, 0.2404, 0.7537]], "relaxed_in": "r²SCAN+U (U = 1 eV on V)", "starting_structure": "a calculated one, made by putting other elements into a structure from the Materials Project or the Crystallography Open Database and relaxing it with the learned potential PET-OMat"}, "values": {"neel_temperature_K": 9.0, "mean_field_temperature_K": 12, "curie_weiss_temperature_K": -11, "model_keeps_the_order": true, "magnon_bandwidth_meV": 3.2, "fastest_magnon_speed_km_per_s": 1.9, "slowest_magnon_speed_km_per_s": 1.2, "mean_spins_with_what_they_induce_μB": {"V": 2.0}, "chief_couplings": [{"pair": "V–V", "distance_Å": 5.74, "neighbours": 2, "spins": "parallel", "J_meV": 0.01}, {"pair": "V–V", "distance_Å": 5.79, "neighbours": 4, "spins": "opposed", "J_meV": -0.3}, {"pair": "V–V", "distance_Å": 5.87, "neighbours": 4, "spins": "opposed", "J_meV": -0.45}, {"pair": "V–V", "distance_Å": 5.87, "neighbours": 2, "spins": "parallel", "J_meV": 0.04}, {"pair": "V–V", "distance_Å": 8.21, "neighbours": 4, "spins": "parallel", "J_meV": -0.01}]}, "ground_state": {"method": "r²SCAN+U", "program": "dft", "energy_above_hull_meV_per_atom": 16, "magnetic_order": "antiferromagnetic"}, "notes_on_the_results": {"notes": ["All of one atom's couplings add up to: V +3.05 meV. In such a sum each counts as positive where it favours this order. In the model, parallel spins lie 3.0 meV per spin above this order, with the structure held.", "In the model this order is stable against every small turn, so no spiral, canting or other order lies lower."]}, "run_times": {"this_property": ["r²SCAN+U single point, 6 runs (28 atoms, spin-polarised): from 9 s to 38 s (both of those: 36 k-points) on 16 vCPUs (Intel Xeon), summing to 2.0 min.", "r²SCAN+U single point, 4 runs (28 atoms, 32 k-points, spin-polarised): 29 to 40 s each on 4 vCPUs (Intel Xeon), summing to 2.4 min.", "UppASD, classical Heisenberg Monte Carlo temperature scan with the model's ground state and spin waves (2 spins and 16 couplings per cell, supercells of some thousands of spins): 14 s on 16 vCPUs (Intel Xeon).", "Together these used 45 vCPU-minutes."]}}